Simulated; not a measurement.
{"formula": "ScMo2Fe9", "space_group": "R-3m", "property": "plasma frequency and Fermi velocity", "method": {"name": "r²SCAN", "program": "The DFT code and BoltzTraP2 26.3.1", "known_error": "In our tests on 28 metals, its plasma frequencies missed the measured ones by 13% in the median and were mostly too high, most of all in the magnets Fe and FeSn, at 1.7 and 2.6 times the measured."}, "notes": ["BoltzTraP2 interpolated the bands from 1030 irreducible k-points. The sums over the Fermi surface are at 300 K, without spin–orbit coupling. The plasma frequency is Drude's, unscreened. All electrons are taken to have one mean free path λ, which isn't calculated. Correlations that make electrons heavier are left out.", "These are the figures of the magnetic order that is given, and can change much with that order.", "The remaining notes are on the crystal's structure and ground state.", "r²SCAN puts the magnetic metals Cr, Fe and Co too low in energy beside many of their compounds, so one that has been made can seem unstable, most of all where that element is among its competing phases.", "r²SCAN can give a metal moments that are too large, or that the real one lacks, and can choose the wrong order."], "structure": {"cell": {"a": 4.827, "c": 23.631}, "sites": [["Sc", "3a", 0, 0, 0], ["Mo", "6c", 0, 0, 0.1478], ["Fe", "3b", 0, 0, 0.5], ["Fe", "6c", 0, 0, 0.3332], ["Fe", "18h", 0.1655, 0.8345, 0.2481]], "relaxed_in": "r²SCAN", "starting_structure": "a calculated one from the Alexandria database"}, "values": {"plasma_frequency_eV": 2.93, "rms_fermi_velocity_1e5_m_per_s": 2.6, "resistivity_times_mean_free_path_1e-16_ohm_m2": 16.1, "lowest_plasma_frequency_eV": 2.88, "highest_plasma_frequency_eV": 2.96, "resistivity_times_mean_free_path_along_best_axis_1e-16_ohm_m2": 15.3, "resistivity_times_mean_free_path_along_worst_axis_1e-16_ohm_m2": 17.9, "spin_polarisation_of_current_percent": 25}, "ground_state": {"method": "r²SCAN", "program": "dft", "energy_above_hull_meV_per_atom": 127, "magnetic_order": "ferromagnetic"}, "notes_on_the_results": {"notes": ["The plasma frequency is 2.96 eV in the ab plane and 2.88 along c, with a root mean square of 2.93.", "The resistivity times λ is 15.3 × 10⁻¹⁶ Ω m² in the ab plane and 17.9 along c, with a harmonic mean of 16.1.", "The mean plasma frequency is 2.32 eV for the majority spin and 1.80 eV for the minority spin, which add in squares. In these sums the two spins have 0.41 and 0.24 states per eV and atom, with root-mean-square velocities of 2.57 and 2.64 × 10⁵ m/s. With one relaxation time, the current's spin polarisation is 25%, in favour of the majority spin."]}, "run_times": {"this_property": ["r²SCAN single point with band energies, 10 runs (12 atoms, 500 k-points, spin-polarised): from 24 s (bands at 58 k-points) to 71 s (bands at 320 k-points) on 16 vCPUs (Intel Xeon), summing to 8.1 min.", "BoltzTraP2, band interpolation and Boltzmann transport, 4 runs (12 atoms): from 5 s (17 bands, 58 irreducible k-points) to 11 s (18 bands, 1,030 irreducible k-points) on 4 vCPUs (AMD EPYC), summing to 28 s.", "Together these used 2.2 vCPU-hours."]}}